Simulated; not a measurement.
{"formula": "MnFe2Br8", "space_group": "C2/m", "property": "refractive index and optical absorption", "method": {"name": "r²SCAN+U+rVV10 by independent particles, moved to HSE06's gap, without excitons, local fields, phonons or spin–orbit coupling", "program": "dft", "known_error": "We have no test on magnets, and in our tests on 54 other crystals with direct gaps over 1.2 eV, it missed the refractive index measured below the gap by 3% on average."}, "notes": ["In a magnet one shift for all transitions is crude, and those within an ion's own shell, which colour many such crystals, are missing. Local fields would lower the index and the absorption most for light polarised perpendicular to its chains.", "The onsets share the error of HSE06's gap. In our tests on 44 magnetic insulators of 3d metals, HSE06 missed the measured gap, mostly an edge of absorption, by 0.7 eV on average, and was usually too wide.", "The remaining notes are on the crystal's structure and ground state.", "In our tests on five chlorides and bromides, the gap in r²SCAN with a U was up to 1.5 eV too narrow.", "r²SCAN+U+rVV10 can choose the wrong magnetic order, or give one to a crystal that really has none."], "caution": "The crystal's structure or ground state is in some doubt; see the notes after the results.", "structure": {"cell": {"a": 13.366, "b": 7.873, "c": 6.321, "beta": 92.73}, "sites": [["Mn", "2a", 0, 0, 0], ["Fe", "4i", 0.1743, 0, 0.6242], ["Br", "4i", 0.1705, 0, 0.2491], ["Br", "4i", 0.3396, 0, 0.7401], ["Br", "8j", 0.0843, 0.2352, 0.7594]], "relaxed_in": "r²SCAN+U+rVV10 (U = 1.7 eV on Mn and 2.5 eV on Fe)", "starting_structure": "a calculated one from the Alexandria database"}, "values": {"refractive_index_at_long_wavelengths": 2.03, "electronic_permittivity": 4.12, "refractive_index_at_589_nm": 2.21, "refractive_index_at_589_nm_by_polarisation": {"along b": 2.06, "at 26° from c": 2.26, "at 29° from a": 2.3}, "birefringence_at_long_wavelengths": 0.157, "birefringence_at_589_nm": 0.241, "abbe_number": null, "onset_of_direct_absorption_at_1_per_μm_eV": 2.6, "onset_above_band_gap_eV": 0.03, "onset_of_direct_absorption_at_10_per_μm_eV": 2.86, "direct_absorption_at_589_nm_per_μm": 0, "efficiency_of_an_ideal_solar_cell_0.5_μm_thick_by_direct_absorption_percent": 10.5}, "ground_state": {"method": "r²SCAN+U+rVV10", "program": "dft", "energy_above_hull_meV_per_atom": 43, "magnetic_order": "antiferromagnetic"}, "notes_on_the_results": {"notes": ["Every transition is moved up by 0.71 eV, which makes the least direct gap 2.60 eV, as in HSE06. The band gap in HSE06 is 2.57 eV, and without phonons nothing is absorbed between the two.", "The transition across r²SCAN+U+rVV10's least direct gap is weak: its Kane energy 2|p|²/m is 0.13 eV, as a mean over polarisations. No transition at that point up to 3.0 eV higher has a mean Kane energy of 1 eV.", "Some polarisation reaches 1 per μm at 2.60 eV, and at 2.76 eV all of them do, a spread of 0.16 eV. The first polarisation lies at 36° from c and the last at 44° from a, 85° apart.", "Up to 10 eV, the mean ε₂, smoothed by 0.1 eV, has peaks of 4.5 at 3.2 eV, 2.0 at 5.0 eV, 1.9 at 6.0 eV and 2.0 at 7.0 eV.", "The mean index rises by 0.3033 from 656 to 486 nm, for an Abbe number of 4.0, which doesn't count, since the crystal absorbs at or near those wavelengths.", "Sunlight (AM1.5G) offers 5.3 mA/cm² above the band gap of 2.57 eV, of which a film 500 nm thick on a mirror, with no reflection at its front, absorbs 5.0. With only the radiative loss of a perfect absorber with that gap, a film's efficiency would be 10.5%.", "The remaining notes are on the crystal's structure and ground state.", "The crystal's relaxation moved far from the starting structure."]}, "run_times": {"this_property": ["HSE06 single point with band energies (22 atoms, 18 k-points, bands at 8 k-points, spin-polarised): 63 s on 32 vCPUs (Intel Xeon).", "r²SCAN+U+rVV10 single point with independent-particle optics (22 atoms, 72 k-points, 36-point k-mesh for the optics, 249 bands, k·p interpolation between the k-points, spin-polarised): 4.0 min on 16 vCPUs (Intel Xeon).", "r²SCAN+U+rVV10 single point with independent-particle optics (22 atoms, 72 k-points, 1 k-point for the optics, 72 empty bands, spin-polarised): 74 s on 16 vCPUs (Intel Xeon).", "Together these used 2.0 vCPU-hours."]}}